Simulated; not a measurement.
{"formula": "K3MnCrO8", "space_group": "R3m", "property": "Pockels effect", "method": {"name": "r²SCAN perturbation theory for χ⁽²⁾, the Raman tensors, the Born charges and the vibrations at Γ, in a clamped cell at 0 K and at low optical frequency", "program": "The DFT code, with our own scripts for combining those by Veithen, Gonze and Ghosez's formula", "known_error": "In our tests on three crystals whose gaps in r²SCAN are under 1.5 eV, CdSe's r was 0.9 times the measured one, GaAs's 1.4 times, and CuCl's had the wrong sign."}, "notes": ["r is in Voigt's notation, with x along a and z along c. Symmetry gives the entries that aren't listed, and all change sign in the inverted crystal.", "Each largest value is over all polarisations of the light and directions of the field. The field's sense, which isn't given, is the one that makes r positive, and its parts' signs follow that.", "A field E changes the refractive index n by −n³rE/2."], "values": {"largest_r_pm_per_V": 26.9, "largest_n3r_pm_per_V": 168, "largest_n3r_over_the_permittivity_along_the_field_pm_per_V": 29.4, "of_the_largest_r": {"light_polarised": "along c", "field": "along c", "electrons_part_pm_per_V": 28.6, "ions_part_pm_per_V": -1.62, "clamped_permittivity_along_the_field": 5.72, "vibrations_that_give_most": [{"frequency_cm-1": 157, "part_pm_per_V": -5.28, "kinetic_energy": "80% on K and 11% on O"}, {"frequency_cm-1": 171, "part_pm_per_V": 3.35, "kinetic_energy": "81% on K and 11% on Cr"}]}, "r_pm_per_V": {"r33": -26.9, "r13": 6.02, "r51": 3.92, "r22": -0.13}, "electrons_parts_pm_per_V": {"r33": -28.6, "r13": 5.2, "r51": 4.42, "r22": 0.47}, "ions_parts_pm_per_V": {"r33": 1.62, "r13": 0.82, "r51": -0.51, "r22": -0.59}, "refractive_indices_for_light_polarised": {"across c": 1.698, "along c": 1.841}}, "structure": {"cell": {"a": 5.755, "c": 21.16}, "sites": [["K", "3a", 0, 0, 0], ["K", "3a", 0, 0, 0.1935], ["K", "3a", 0, 0, 0.4054], ["Mn", "3a", 0, 0, 0.6066], ["Cr", "3a", 0, 0, 0.7921], ["O", "3a", 0, 0, 0.5316], ["O", "3a", 0, 0, 0.8696], ["O", "9b", 0.1547, 0.8453, 0.7653], ["O", "9b", 0.1821, 0.8179, 0.2984]], "relaxed_in": "r²SCAN", "starting_structure": "a calculated one from the Materials Project"}, "ground_state": {"method": "r²SCAN", "program": "dft", "energy_above_hull_meV_per_atom": 8, "magnetic_order": "none"}, "notes_on_the_results": {"notes": ["The electrons' response keeps r²SCAN's own gap, which is about 1.1 eV on its k-mesh, though a mesh can miss the band edges. The cell is clamped, as above its acoustic resonances, so the part that a piezoelectric strain adds is left out.", "The product n³r is largest for about the same light and field as r.", "The ratio of n³r to the clamped permittivity along the field is largest for about the same light and field as r.", "The remaining notes are on the crystal's structure and ground state.", "At its size, the gap in r²SCAN is typically 20 to 40% too narrow, by our tests, and can be under half the real one."]}, "run_times": {"this_property": ["r²SCAN DFPT Raman tensors and χ⁽²⁾ with their ground state (13 atoms, 4×4×4 k-mesh, further k-points of its own for the field's response): 74 s on 16 vCPUs (AMD EPYC).", "r²SCAN DFPT Γ-point phonons, permittivity and Born charges with their ground state (13 atoms, 128 k-points, further k-points of its own for the field's response): 52 s on 16 vCPUs (AMD EPYC).", "Together these used 34 vCPU-minutes."]}}